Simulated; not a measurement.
{"formula": "BaPtCl6", "space_group": "C2/c", "property": "point defect", "of": {"defect": "F on Cl's site", "site": ["Cl", "8f", 0.1977, 0.4883, 0.5032]}, "method": {"name": "HSE06 supercell at one k-point, with the atoms held where r²SCAN+rVV10 left them after a search in PBEsol, and corrected for its size", "program": "VASP 6.6.1, with our DFT code for the band gap and the permittivities, and pydefect 0.10.1 for the correction"}, "notes": ["Charges from +2 to −2 were calculated, in a supercell of 48 atoms whose images lie 9.6 Å apart. There, at one mean-value k-point, away from Γ, VASP relaxed 17 defect structures with PBEsol, and then, with r²SCAN+rVV10, the best at each charge that the defect held. A relaxation stops, often at its first step in the second functional, once it is predicted to gain under 4 meV more in the first or 8 meV in the second, and that gain is counted. One that runs out of steps may have up to 50 meV left. The size correction (after Kumagai and Oba) uses a static permittivity of 5.9 to 6.4 by axis. Of three sites it is on the one that is lowest at a charge of 0, by 0.06 and 0.16 eV in PBEsol. Its other charges were started only there, and on another site its levels may differ.", "An electron that might trap itself beside it wasn't sought.", "The remaining notes are on the crystal's structure and ground state.", "In our tests on compounds of Rh, Ir, Pd, Pt or Au with oxygen or a halogen, the gap in r²SCAN+rVV10 was typically 30 to 50% narrower than HSE06's, which may itself be too wide."], "caution": "Some of these results are doubtful; see the notes after them.", "structure": {"cell": {"a": 9.588, "b": 8.689, "c": 10.304, "beta": 91.22}, "sites": [["Ba", "4e", 0, 0.5278, 0.25], ["Pt", "4c", 0.25, 0.25, 0], ["Cl", "8f", 0.0179, 0.1943, 0.9463], ["Cl", "8f", 0.1977, 0.4883, 0.5032], ["Cl", "8f", 0.2023, 0.2273, 0.2206]], "relaxed_in": "r²SCAN+rVV10", "starting_structure": "a guess, made by putting other elements into another crystal's structure, and relaxing or resizing it with learned potentials"}, "values": {"stable_charges": null, "transition_levels": null}, "ground_state": {"method": "r²SCAN+rVV10", "program": "our DFT code", "energy_above_hull_meV_per_atom": 0, "magnetic_order": "none"}, "notes_on_the_results": {"notes": ["VASP then ran HSE06 on four of the defect's structures and on the perfect cell, with the atoms held. Those are the states that were stable in r²SCAN or might become so, and the hybrid hasn't tested any other charge. The valence-band top is the perfect cell's highest level, moved by r²SCAN's step from its k-point to the true top, and the gap of 3.1 eV is HSE06's by our DFT code. These values leave out spin–orbit coupling, which narrows the ground state's gap by 0.04 eV.", "Its levels in HSE06 aren't settled, since the study in r²SCAN, with self-interaction taken out, traps a hole on it, and the hybrid binds it less than that study does, and by under 0.6 eV if at all, on a structure from that study.", "Counting from the valence-band top, the study from r²SCAN+rVV10's energies, in the same gap, has (+1/0) at 0.43 eV; (0/−1) at 2.93 eV. That study's energy at a charge of +1 isn't plain r²SCAN's, whose self-interaction tends to spread a carrier. The trapped hole's energy is taken from its orbital, as calculated in the same structure without that carrier. Not all of that study's levels are settled.", "These further numbers aren't settled. By HSE06's own states, at +1, 0, −1 and −2, (+1/0) lies 0.08 eV above the valence-band top, and (0/−1) lies 0.17 eV below the conduction-band bottom.", "The remaining notes are on the crystal's structure and ground state.", "An estimate puts this formula's other structure higher. It rests on a stored DFT result in our DFT code's r²SCAN+D3, shifted by a fit to the scale of our DFT code's r²SCAN+rVV10. Only the shift depends on a structure that a learned potential relaxed."], "on_the_method": {"known_error": "This sort of defect wasn't checked systematically, but donors' levels deeper than 0.1 eV were 0.3 eV from measured ones on average, and anion vacancies' 0.5 eV."}}, "run_times": {"this_property": ["Our DFT code, r²SCAN single point (16 atoms, 24 k-points): 9 s on 4 vCPUs (Intel Xeon).", "Our DFT code, r²SCAN single point (16 atoms, 96 k-points): 14 s on 16 vCPUs (Intel Xeon).", "Our DFT code, r²SCAN single point with band energies (16 atoms, 24 k-points, bands at 42 k-points): 14 s on 16 vCPUs (Intel Xeon).", "Our DFT code, r²SCAN single point with band energies, 2 runs (16 atoms): 16 s (24 k-points, bands at 5 k-points) and 18 s (48 k-points, bands at 4 k-points) on 4 vCPUs (Intel Xeon).", "Our DFT code, HSE06 single point with band energies (16 atoms, 30 k-points, bands at 1 k-point): 2.7 min on 16 vCPUs (Intel Xeon).", "Our DFT code, r²SCAN DFPT Γ-point phonons, permittivity and Born charges with their ground state (16 atoms, 36 k-points, further k-points of its own for the field's response): 1.7 min on 16 vCPUs (Intel Xeon).", "pydefect, finite-size charge corrections, 21 runs: 2 to 4 s each on 4 vCPUs (AMD EPYC), summing to 53 s.", "Its runs, timed or not, include those on the perfect crystal, and the semilocal search for the defect's structures."]}}